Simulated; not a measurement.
{"formula": "Sr2ScMoO6", "space_group": "P-1", "property": "refractive index and optical absorption", "method": {"name": "r²SCAN+U by independent particles, moved to HSE06's gap, without excitons, local fields, phonons or spin–orbit coupling", "program": "dft", "known_error": "We have no test on magnets, and in our tests on 54 other crystals with direct gaps over 1.2 eV, it missed the refractive index measured below the gap by 3% on average."}, "notes": ["In a magnet one shift for all transitions is crude, and those within an ion's own shell, which colour many such crystals, are missing.", "The onsets share the error of HSE06's gap. In our one test on a magnet of a 4d or 5d metal HSE06's gap was about 2 eV wider than the measured one, and in 44 magnetic insulators of 3d metals it missed by 0.7 eV on average.", "The remaining notes are on the crystal's structure and ground state.", "The gap in r²SCAN+U may be too narrow, but a U on Mo or W can also open a gap in a crystal that is really a metal.", "r²SCAN+U can choose the wrong magnetic order, or give one to a crystal that really has none.", "A U can give moments to a compound with one d electron that really has none, as it does the metal SrVO₃, and VO₂, whose ions really pair.", "With a U, an order of the d orbitals can distort a crystal far more than it really does."], "caution": "Some of these results are doubtful; see the notes after them.", "structure": {"cell": {"a": 5.636, "b": 5.644, "c": 5.658, "alpha": 119.3, "beta": 118.97, "gamma": 91.26}, "sites": [["Sr", "2i", 0.2431, 0.7513, 0.4932], ["Sc", "1a", 0, 0, 0], ["Mo", "1e", 0.5, 0.5, 0], ["O", "2i", 0.2139, 0.7048, 0.9982], ["O", "2i", 0.2278, 0.2248, 0.509], ["O", "2i", 0.3254, 0.2499, 0.0494]], "relaxed_in": "r²SCAN+U (U = 2.7 eV on Mo)", "starting_structure": "a calculated one from the Open Quantum Materials Database"}, "values": {"refractive_index_at_long_wavelengths": 2.22, "electronic_permittivity": 4.93, "refractive_index_at_589_nm": 2.31, "refractive_index_at_589_nm_by_polarisation": {"at 59° from a": 2.28, "at 31° from a": 2.31, "at 23° from b": 2.35}, "birefringence_at_long_wavelengths": 0.063, "birefringence_at_589_nm": 0.067, "abbe_number": null, "onset_of_direct_absorption_at_1_per_μm_eV": 2.79, "onset_above_band_gap_eV": 1.49, "onset_of_direct_absorption_at_10_per_μm_eV": 3.11, "direct_absorption_at_589_nm_per_μm": 0.7, "efficiency_of_an_ideal_solar_cell_0.5_μm_thick_by_direct_absorption_percent": 14.9}, "ground_state": {"method": "r²SCAN+U", "program": "dft", "energy_above_hull_meV_per_atom": 0, "magnetic_order": "antiferromagnetic"}, "notes_on_the_results": {"notes": ["Every transition is moved up by 0.36 eV, which makes the least direct gap 1.32 eV, as in HSE06. That is also its band gap, to within 0.02 eV.", "The transition across r²SCAN+U's least direct gap is forbidden or nearly so: its Kane energy 2|p|²/m is under 0.01 eV. No transition at that point up to 3.0 eV higher has a mean Kane energy of 1 eV.", "Direct absorption that is under 1 per μm, but can still matter in a thick piece, begins at the least direct gap of 1.32 eV.", "Some polarisation reaches 1 per μm at 1.55 eV, but from 2.17 to 2.45 eV none does, and only at 3.23 eV do they all. The first polarisation lies at 49° from a and the last at 45° from b, 39° apart. In between, the strongest absorption falls back to 0.30 per μm, at 3.04 eV.", "Up to 8 eV, the mean ε₂, smoothed by 0.1 eV, has peaks of 0.20 at 1.7 eV, 2.0 at 3.2 eV, 4.5 at 4.9 eV and 4.9 at 6.8 eV.", "Light of 589 nm lies above the direct gap, so the index there is the real part of a complex one, which we haven't tested and which can change fast with the wavelength. The mean index rises by 0.1077 from 656 to 486 nm, for an Abbe number of 12.2, which doesn't count, since the crystal absorbs at or near those wavelengths.", "Sunlight (AM1.5G) offers 35.9 mA/cm² above the band gap of 1.30 eV, of which a film 500 nm thick on a mirror, with no reflection at its front, absorbs 16.5. With only the radiative loss of a perfect absorber with that gap, a film's efficiency would be 14.9%.", "A weaker band lies below the main absorption, and the onset at 1 per μm may be either's.", "HSE06 can hold up moments and open a false gap in a compound of a 4d or 5d metal that is really a metal, as many ruthenates and molybdates are.", "The remaining notes are on the crystal's structure and ground state.", "The crystal's relaxation began in space group Fm-3m with 10 atoms in the primitive cell, and didn't keep that symmetry."]}, "run_times": {"this_property": ["HSE06 single point with band energies, 2 runs (20 atoms, 36 k-points, bands at 9 k-points, spin-polarised): 51 to 78 s each on 16 vCPUs.", "PBEsol+U single point, 2 runs (20 atoms, 12 k-points, spin-polarised): 8 to 9 s each on 4 vCPUs (Intel Xeon).", "PBEsol+U search for the lowest filling of the orbitals (20 atoms, 12 k-points, spin-polarised, light settings): 70 s on 4 vCPUs (Intel Xeon).", "r²SCAN+U single point with independent-particle optics (20 atoms, 192 k-points, 179 bands, k·p interpolation between the k-points, spin-polarised): 3.5 min on 16 vCPUs (Intel Xeon).", "r²SCAN+U single point with independent-particle optics (20 atoms, 192 k-points, 1 k-point for the optics, 66 empty bands, spin-polarised): 3.0 min on 16 vCPUs (Intel Xeon).", "Together these used 2.4 vCPU-hours."]}}